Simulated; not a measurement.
{"material": "amorphous SiO₂/largely crystalline HfO₂ with an oxide layer of 75% Ba and 25% Ca", "family": "dipole layers between amorphous silica and largely crystalline hafnia", "design": {"dopant": "Ca", "codopant": "Ba", "share": 75}, "added_cations_1e14_per_cm2": {"Ba": 5.44, "Ca": 1.81}, "method": "Learned potentials made this structure. NEP89 quenched the two films, and PET-MAD relaxed them, and then, with every mass set to 25 u, melted the middle of the stack at 5000 K, held it at 3200 K for 4.5 ps, cooled it to 1400 K in 9 ps and then to 100 K, and relaxed it. r²SCAN at 500 eV (PAW, Γ point, dipole correction) then relaxed it for up to 12 steps, towards 0.12 eV/Å. Atoms tagged 0 stayed where the potentials put them, and those tagged 2 moved as one body. The undoped stacks' and crystalline oxides' values were calculated beforehand in the DFT code, with the same PAW files. A threshold shift is the vacuum step of a blank, which is the same stack with a layer of HfO₂, less this stack's.", "check_against_measurements": "This method missed its check: for six elements, differences between mean shifts were 0.32 V off, where 0.25 was allowed and predicting no change gives 0.44. That supports a large change's direction, and not its size. The other quantities are unchecked. No measured shift was compared for Ba. No measured shift was compared for Ca.", "limits": "There is no silicon channel, gate metal or fixed charge, and the layer was put at the interface by hand. The potentials have no explicit long-range electrostatics. PET-MAD's energies favour large dipoles more than r²SCAN's do, so it probably exaggerates differences between layers. The slab's free faces can set its gap. The melt's height is fixed by an assumed volume for each oxide, which the added thickness mostly repeats.", "note": "This is one small glass. Its step scatters from glass to glass by 0.6 to 1.2 V, depending on the layer, so only the mean of many is a prediction. A state's shares are as the DFT code divides it among the atoms, and another division would give other shares.", "zero_of_the_shifts": "The blank only adds HfO₂ to HfO₂, which should shift nothing, yet its vacuum step lies 0.26 ± 0.05 V from that of the stack with no layer, for an unknown cause. So the zero of these shifts is unsure by about that much, and those from the blank were mostly more negative than the measured ones.", "threshold_shift_of_all_cells_V": {"mean": -1.33, "standard_error": 0.085, "cells": 128, "mean_from_the_stack_with_no_layer": -1.065}, "r2SCAN": {"vacuum_step_hafnia_less_silica_eV": -0.086, "slab_gap_eV": 3.608, "highest_filled_state_shares": {"O": 0.95, "Si": 0.0, "Hf": 0.02, "Ca": 0.01, "Ba": 0.02}, "lowest_empty_state_shares": {"O": 0.67, "Si": 0.25, "Hf": 0.01, "Ca": 0.01, "Ba": 0.06}, "threshold_shift_V": -0.89, "largest_force_left_eV_per_angstrom": 0.072, "dopants": {"Ba": {"effective_coordination_number": 5.01, "oxygen_bond_angstrom": 2.635, "share_of_its_oxygens_on_Si": 0.41, "share_of_its_oxygens_on_Hf": 0.59}, "Ca": {"effective_coordination_number": 5.2, "oxygen_bond_angstrom": 2.334, "share_of_its_oxygens_on_Si": 0.4, "share_of_its_oxygens_on_Hf": 0.6}}, "Si_O_Si_bridges": 45, "oxygens_on_one_Si": 6, "O_O_bonds": 0}, "structure_from_the_learned_potentials": {"cell_angstrom": [10.5, 10.5, 30.0], "elements": "O O O O O O Si O Si Si Si O O O O O Si Si Si O O O O O O Si Si Si O O O Si O O O O Si O O O O Si O O O O Si Si O O Si Si O O Si O O O O O Si Si Si Si O O O Si O O O Si O O Hf O O Hf O Hf O O O Hf O Hf O O O O Hf O Hf Hf Hf Hf O O O O O O Hf O O O Hf O Hf O O O O Hf O O Hf Hf O O O Hf O O Hf O Hf O O O Hf Hf O O O Hf Hf O O O O Hf O O Ca O O O Ba O Ba Ba Ba O Ca Ba O O Ba O", "tags": "1011100110110100010100100110001000010111100100001000111100111110010101012111221222212211122121112112112221111211222212122112211221112212211122211111111111111111", "positions_angstrom": [[7.886, 2.65, 10.09], [5.072, 6.774, 6.779], [5.878, 5.443, 9.853], [8.089, 4.159, 12.106], [0.617, 8.363, 12.327], [7.881, 7.636, 6.442], [1.552, 8.604, 6.784], [5.832, 7.888, 10.96], [4.28, 5.096, 10.049], [4.148, 9.952, 6.617], [7.649, 10.454, 11.859], [3.871, 5.988, 11.344], [2.979, 3.093, 6.686], [3.416, 2.18, 12.872], [3.766, 5.393, 8.509], [9.77, 1.144, 8.874], [4.413, 2.364, 6.918], [5.888, 8.18, 12.547], [8.202, 1.289, 9.278], [3.785, 3.619, 10.529], [1.189, 4.68, 8.268], [5.832, 3.13, 6.61], [0.533, 0.56, 12.714], [2.469, 7.542, 7.649], [9.342, 5.638, 5.721], [0.839, 6.83, 11.876], [3.348, 1.652, 14.468], [9.357, 4.074, 6.167], [6.7, 7.83, 8.633], [0.802, 9.751, 7.648], [1.047, 6.582, 10.28], [0.252, 5.694, 9.129], [4.373, 0.968, 6.07], [9.897, 6.681, 8.129], [2.63, 5.498, 6.186], [8.044, 6.53, 10.624], [3.447, 0.871, 9.071], [7.921, 1.49, 12.454], [0.498, 9.895, 10.261], [5.766, 2.663, 11.757], [9.978, 5.974, 12.326], [7.42, 2.819, 6.89], [1.883, 1.278, 8.888], [4.056, 5.505, 14.192], [0.444, 3.66, 6.08], [4.423, 2.023, 8.506], [1.805, 4.212, 6.811], [0.62, 0.262, 8.887], [4.695, 2.2, 15.227], [3.784, 10.035, 8.209], [9.432, 7.019, 6.588], [6.34, 7.835, 7.056], [3.244, 0.058, 14.741], [9.8, 4.736, 10.056], [6.605, 6.904, 9.97], [1.979, 6.391, 12.93], [8.34, 2.939, 5.481], [7.462, 1.465, 7.823], [4.357, 7.877, 13.107], [3.865, 0.946, 10.649], [4.182, 2.336, 11.472], [8.896, 5.325, 11.259], [3.634, 6.375, 12.925], [3.541, 6.37, 7.234], [8.438, 3.956, 7.566], [7.572, 0.118, 10.22], [2.795, 9.296, 5.912], [7.346, 2.78, 11.597], [5.598, 9.187, 6.492], [6.346, 9.794, 12.569], [0.24, 7.899, 6.045], [0.092, 9.843, 11.841], [7.756, 3.131, 22.5], [4.564, 8.473, 16.989], [2.019, 6.521, 20.222], [0.948, 8.308, 20.554], [7.756, 10.132, 22.501], [3.918, 1.377, 22.998], [6.694, 1.73, 20.12], [1.252, 6.626, 24.093], [7.8, 1.379, 24.458], [10.284, 6.628, 22.699], [10.283, 3.128, 22.701], [8.182, 3.181, 20.278], [2.547, 4.877, 24.469], [1.253, 3.126, 24.093], [1.062, 9.832, 18.558], [0.776, 6.819, 18.423], [9.055, 1.406, 20.898], [7.8, 4.878, 24.456], [6.507, 3.125, 24.087], [3.532, 8.435, 20.746], [9.17, 4.877, 22.985], [2.546, 3.104, 20.445], [4.885, 5.053, 19.114], [8.281, 10.264, 16.797], [0.106, 1.376, 24.513], [0.979, 4.361, 16.825], [8.757, 10.125, 18.776], [5.36, 1.376, 24.519], [6.677, 4.555, 19.907], [5.958, 9.764, 19.736], [1.253, 10.125, 24.093], [0.106, 4.878, 24.515], [2.506, 6.63, 22.511], [5.967, 6.918, 19.428], [9.966, 5.25, 17.676], [9.001, 4.947, 20.916], [5.046, 1.178, 19.126], [10.282, 10.126, 22.702], [9.034, 1.36, 15.961], [4.004, 3.026, 18.929], [5.031, 10.126, 22.706], [6.506, 6.625, 24.086], [2.547, 1.38, 24.47], [5.359, 8.375, 24.518], [4.63, 8.388, 18.99], [9.17, 1.377, 22.986], [1.385, 1.531, 20.104], [2.505, 3.131, 22.51], [7.757, 6.63, 22.5], [7.725, 6.465, 20.338], [3.46, 6.586, 18.824], [2.548, 8.379, 24.467], [3.919, 8.376, 22.996], [6.327, 0.889, 17.456], [10.106, 8.435, 18.944], [5.36, 4.876, 24.518], [7.799, 8.378, 24.455], [9.054, 3.537, 18.482], [2.169, 10.126, 20.274], [7.724, 10.372, 20.439], [0.105, 8.375, 24.515], [5.031, 3.126, 22.706], [8.745, 6.767, 18.706], [6.507, 10.125, 24.088], [9.17, 8.376, 22.985], [9.795, 8.875, 16.752], [3.834, 1.289, 20.895], [3.586, 10.277, 18.733], [5.031, 6.625, 22.704], [3.918, 4.876, 22.997], [2.505, 10.132, 22.511], [3.741, 4.906, 20.876], [3.159, 4.234, 15.957], [8.782, 5.495, 16.126], [1.318, 4.629, 19.994], [8.648, 8.401, 20.76], [2.07, 8.876, 16.34], [8.962, 9.56, 12.123], [0.557, 1.884, 17.673], [6.966, 3.171, 16.296], [5.992, 6.756, 15.759], [6.909, 7.27, 13.349], [5.253, 10.348, 15.715], [10.347, 2.533, 13.925], [7.203, 9.22, 15.573], [2.056, 2.405, 15.115], [9.12, 7.619, 14.502], [5.114, 4.81, 17.176]]}, "structure_after_r2SCAN": {"cell_angstrom": [10.5, 10.5, 30.0], "elements": "O O O O O O Si O Si Si Si O O O O O Si Si Si O O O O O O Si Si Si O O O Si O O O O Si O O O O Si O O O O Si Si O O Si Si O O Si O O O O O Si Si Si Si O O O Si O O O Si O O Hf O O Hf O Hf O O O Hf O Hf O O O O Hf O Hf Hf Hf Hf O O O O O O Hf O O O Hf O Hf O O O O Hf O O Hf Hf O O O Hf O O Hf O Hf O O O Hf Hf O O O Hf Hf O O O O Hf O O Ca O O O Ba O Ba Ba Ba O Ca Ba O O Ba O", "tags": "1011100110110100010100100110001000010111100100001000111100111110010101012111221222212211122121112112112221111211222212122112211221112212211122211111111111111111", "positions_angstrom": [[7.89, 2.667, 10.065], [5.072, 6.774, 6.779], [5.921, 5.468, 9.826], [8.055, 4.219, 12.069], [0.629, 8.368, 12.298], [7.881, 7.636, 6.442], [1.552, 8.604, 6.784], [5.837, 7.945, 10.909], [4.324, 5.138, 10.028], [4.148, 9.952, 6.617], [7.684, 10.51, 11.848], [3.934, 6.028, 11.316], [2.979, 3.093, 6.686], [3.321, 2.462, 12.751], [3.766, 5.393, 8.509], [9.77, 1.144, 8.874], [4.413, 2.364, 6.918], [5.914, 8.281, 12.482], [8.202, 1.289, 9.278], [3.82, 3.658, 10.425], [1.189, 4.68, 8.268], [5.832, 3.13, 6.61], [0.644, 0.562, 12.642], [2.469, 7.542, 7.649], [9.342, 5.638, 5.721], [0.859, 6.838, 11.86], [3.455, 1.959, 14.352], [9.357, 4.074, 6.167], [6.7, 7.83, 8.633], [0.802, 9.751, 7.648], [1.057, 6.584, 10.258], [0.252, 5.694, 9.129], [4.373, 0.968, 6.07], [9.897, 6.681, 8.129], [2.63, 5.498, 6.186], [8.078, 6.592, 10.617], [3.447, 0.871, 9.071], [7.952, 1.545, 12.414], [0.515, 9.863, 10.225], [5.766, 2.684, 11.724], [10.011, 5.973, 12.315], [7.42, 2.819, 6.89], [1.883, 1.278, 8.888], [4.156, 5.662, 14.166], [0.444, 3.66, 6.08], [4.423, 2.023, 8.506], [1.805, 4.212, 6.811], [0.62, 0.262, 8.887], [4.794, 2.587, 15.026], [3.784, 10.035, 8.209], [9.432, 7.019, 6.588], [6.34, 7.835, 7.056], [3.52, 0.365, 14.489], [9.786, 4.749, 10.049], [6.631, 6.932, 9.976], [2.032, 6.408, 12.866], [8.34, 2.939, 5.481], [7.462, 1.465, 7.823], [4.377, 7.98, 13.026], [3.86, 0.984, 10.647], [4.18, 2.412, 11.407], [8.902, 5.373, 11.257], [3.685, 6.454, 12.885], [3.541, 6.37, 7.234], [8.438, 3.956, 7.566], [7.584, 0.122, 10.205], [2.795, 9.296, 5.912], [7.347, 2.818, 11.573], [5.598, 9.187, 6.492], [6.342, 9.894, 12.506], [0.24, 7.899, 6.045], [0.131, 9.852, 11.809], [8.159, 3.853, 22.181], [4.84, 9.19, 16.73], [2.458, 7.278, 19.958], [1.328, 9.012, 20.292], [8.158, 10.854, 22.181], [4.32, 2.099, 22.678], [7.092, 2.446, 19.744], [1.654, 7.348, 23.773], [8.202, 2.101, 24.138], [10.686, 7.35, 22.379], [10.686, 3.85, 22.381], [8.549, 3.875, 20.039], [2.949, 5.599, 24.149], [1.655, 3.848, 23.774], [1.486, 10.444, 18.262], [1.275, 7.54, 18.132], [9.444, 2.104, 20.59], [8.202, 5.6, 24.136], [6.909, 3.848, 23.768], [3.923, 9.11, 20.438], [9.572, 5.599, 22.665], [2.874, 3.835, 20.099], [5.312, 5.75, 18.854], [8.548, 10.85, 16.487], [0.508, 2.098, 24.194], [1.663, 4.721, 17.059], [9.165, 10.831, 18.45], [5.762, 2.098, 24.199], [7.063, 5.288, 19.702], [6.341, 10.474, 19.463], [1.655, 10.848, 23.774], [0.508, 5.6, 24.195], [2.908, 7.352, 22.192], [6.423, 7.624, 18.988], [10.656, 5.765, 17.684], [9.407, 5.658, 20.603], [5.404, 1.886, 18.821], [10.685, 10.848, 22.382], [9.297, 1.901, 15.562], [4.325, 3.718, 18.573], [5.433, 10.848, 22.386], [6.909, 7.347, 23.767], [2.949, 2.102, 24.15], [5.762, 9.097, 24.199], [5.034, 9.101, 18.705], [9.572, 2.099, 22.666], [1.773, 2.213, 19.822], [2.907, 3.853, 22.19], [8.159, 7.352, 22.18], [8.134, 7.164, 20.026], [3.91, 7.267, 18.519], [2.95, 9.101, 24.147], [4.321, 9.098, 22.676], [6.731, 1.486, 17.133], [10.472, 9.099, 18.663], [5.762, 5.598, 24.198], [8.201, 9.1, 24.135], [9.472, 4.115, 18.271], [2.554, 10.822, 19.984], [8.122, 11.086, 20.115], [0.508, 9.097, 24.196], [5.433, 3.848, 22.386], [9.252, 7.368, 18.451], [6.909, 10.847, 23.768], [9.573, 9.098, 22.665], [10.11, 9.48, 16.497], [4.246, 2.051, 20.579], [3.976, 10.981, 18.476], [5.433, 7.348, 22.384], [4.32, 5.598, 22.677], [2.907, 10.854, 22.191], [4.133, 5.586, 20.556], [3.65, 4.356, 16.042], [9.613, 5.865, 16.01], [1.641, 5.427, 19.809], [9.038, 9.117, 20.422], [2.314, 9.274, 16.061], [9.003, 9.627, 12.098], [0.783, 2.286, 17.412], [7.706, 3.91, 16.207], [5.913, 7.321, 15.585], [6.985, 7.426, 13.275], [5.577, 10.924, 15.433], [10.714, 2.776, 13.536], [7.491, 9.679, 15.356], [2.165, 2.619, 15.082], [9.288, 7.92, 14.539], [5.661, 5.304, 16.969]]}, "run_times": ["melt and quench of 2 cells with the learned potential PET-MAD, 64 runs (160 atoms): 2,040 to 4,809 s each on 4 vCPUs (AMD EPYC, Intel Xeon).", "r²SCAN relaxation, 128 runs (160 atoms): 93 to 1,182 s each on 16 vCPUs (AMD EPYC, Intel Xeon).", "HSE06 single point, 4 runs (160 atoms): 399 to 710 s each on 16 vCPUs (AMD EPYC, Intel Xeon)."]}